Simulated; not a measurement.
{"formula": "Sr2ZnIrO6", "space_group": "I4/m", "property": "band gap", "method": {"name": "HSE06, without phonons or spin–orbit coupling", "program": "dft", "known_error": "In our one test on a magnet of a 4d or 5d metal HSE06's gap was about 2 eV wider than the measured one, and in 44 magnetic insulators of 3d metals it missed by 0.7 eV on average."}, "notes": ["Whether the gap is direct is judged in the zone of the magnetic cell, which is twice as large as the crystal's primitive cell and folds its bands.", "Spin–orbit coupling, which is left out, may change this gap.", "The remaining notes are on the crystal's structure and ground state.", "The magnetic orders were compared without spin–orbit coupling, which is strong on Ir, and can change which is lowest.", "r²SCAN can choose the wrong magnetic order, or give one to a crystal that really has none."], "structure": {"cell": {"a": 5.543, "c": 8.038}, "sites": [["Sr", "4d", 0, 0.5, 0.25], ["Zn", "2a", 0, 0, 0], ["Ir", "2b", 0, 0, 0.5], ["O", "4e", 0, 0, 0.2597], ["O", "8h", 0.2147, 0.3015, 0]], "relaxed_in": "r²SCAN", "starting_structure": "a calculated one from the Open Quantum Materials Database"}, "values": {"band_gap_eV": 1.74, "gap_type": "indirect", "least_direct_gap_eV": 2.03, "band_gap_with_spin_orbit_eV": null}, "ground_state": {"method": "r²SCAN", "program": "dft", "energy_above_hull_meV_per_atom": 0, "band_gap_eV": 0.61, "band_gap_with_spin_orbit_eV": 0.57, "magnetic_order": "antiferromagnetic"}, "notes_on_the_results": {"notes": ["HSE06 with spin–orbit coupling isn't set up here for magnets. The change that the coupling makes in r²SCAN would leave a gap of 1.70 eV, but what it does to this partly filled shell there needn't hold in HSE06."]}, "run_times": {"this_property": ["HSE06 single point with band energies (20 atoms, 32 k-points, bands at 1 k-point, spin-polarised): 30 s on 16 vCPUs (AMD EPYC)."]}}